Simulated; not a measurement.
{"formula": "MgAg5Ga2", "space_group": "I4/mmm", "property": "Bader charges", "method": {"name": "r²SCAN, with Bader's analysis of the density", "program": "our DFT code", "known_error": "In our tests on over 100 crystals, our DFT code's and VASP's mean charges of an element differed by 0.01 e in the median, and by about 0.3 e at most, in perchlorates, where our DFT code's match a calculation with all the electrons."}, "notes": ["Sites are numbered by element in the order of the structure's list, and are given only where an element's atoms differ by 0.05 e or more.", "A Bader charge is not an oxidation state: in a salt it's usually smaller, and in an alloy it also counts how the atoms share the space.", "Our own script averages the atoms' charges, and gives any maximum of the density on a bond between two like atoms of a non-metal or metalloid to those atoms.", "Electrons between the atoms, as in an electride, count as an atom's unless the density has a maximum there."], "caution": "The crystal's structure or ground state is in some doubt; see the notes after the results.", "values": {"mean_charges_e": {"Mg": 1.58, "Ag": -0.31, "Ga": -0.01}, "charges_of_unlike_sites_e": {"Ag1": -0.03, "Ag2": -0.38}, "mean_basin_volumes_Å3": {"Mg": 6.0, "Ag": 19.2, "Ga": 17.5}}, "structure": {"cell": {"a": 5.955, "c": 7.715}, "sites": [["Mg", "2a", 0, 0, 0], ["Ag", "2b", 0, 0, 0.5], ["Ag", "8f", 0.25, 0.25, 0.25], ["Ga", "4c", 0, 0.5, 0]], "relaxed_in": "r²SCAN", "starting_structure": "a calculated one from the Alexandria database"}, "ground_state": {"method": "r²SCAN", "program": "our DFT code", "energy_above_hull_meV_per_atom": 39, "magnetic_order": "none"}, "notes_on_the_results": {"notes": ["The remaining notes are on the crystal's structure and ground state.", "The crystal's relaxation moved far from the starting structure."]}, "run_times": {"this_property": ["Our DFT code, r²SCAN single point with Bader charges (8 atoms, 9×9×9 k-mesh): 20 s on 4 vCPUs (AMD EPYC)."]}}